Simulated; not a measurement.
{"formula": "AsPSe3", "space_group": "Ima2", "property": "effective masses", "method": {"name": "r²SCAN+rVV10 without spin–orbit coupling or phonons, as the bare bands' conductivity masses, averaged over each edge's carriers at 300 K", "program": "The DFT code and BoltzTraP2 26.3.1", "known_error": "In our tests against HSE06 with spin–orbit coupling, r²SCAN's mean masses were 8% off for the electrons of 12 semiconductors and 13% off for the holes of nine, which were mostly too light."}, "notes": ["A carrier's mass is the harmonic mean over directions.", "The distance to the next band is the least at one k-point, among the states within 0.1 eV of the edge.", "Coordinates of k are in the reciprocal axes of the conventional cell.", "The remaining notes are on the crystal's structure and ground state.", "The gap in r²SCAN+rVV10 is typically 20 to 30% too narrow, by our tests."], "values": {"electron_mass_mₑ": 1.1, "electron_masses_by_direction_mₑ": {"along c": 0.69, "along a": 0.84, "along b": 12}, "electron_density_of_states_mass_mₑ": 2.4, "effective_density_of_conduction_states_at_300_K_per_cm3": 9.4e+19, "conduction_bottom_at": "near k = (0, 0, 0.52)", "distance_to_the_next_conduction_band_eV": 0.28, "hole_mass_mₑ": 1.5, "hole_masses_by_direction_mₑ": {"along c": 0.75, "along b": 1.6, "along a": 28}, "hole_density_of_states_mass_mₑ": 4.2, "effective_density_of_valence_states_at_300_K_per_cm3": 2.1e+20, "valence_top_at": "near k = (0.45, 0.28, 0)", "distance_to_the_next_valence_band_eV": 0.24}, "structure": {"cell": {"a": 14.064, "b": 8.856, "c": 6.199}, "sites": [["As", "4b", 0.25, 0.0866, 0], ["P", "4b", 0.25, 0.067, 0.484], ["Se", "4b", 0.25, 0.6306, 0.7531], ["Se", "8c", 0.1307, 0.0323, 0.7299]], "relaxed_in": "r²SCAN+rVV10", "starting_structure": "a calculated one from the Alexandria database"}, "ground_state": {"method": "r²SCAN+rVV10", "program": "dft", "energy_above_hull_meV_per_atom": 177, "magnetic_order": "none"}, "run_times": {"this_property": ["r²SCAN+rVV10 single point with band energies, 2 runs (10 atoms, 24 k-points): 10 s (bands at 1 k-point) and 20 s (bands at 30 k-points) on 4 vCPUs (AMD EPYC).", "r²SCAN+rVV10 single point with band energies, 5 runs (10 atoms, 24 k-points): from 16 s (bands at 92 k-points) to 35 s (bands at 253 k-points) on 16 vCPUs (AMD EPYC), summing to 2.2 min.", "BoltzTraP2, band interpolation and Boltzmann transport (10 atoms, 4 bands, 532 irreducible k-points): 9 s on 4 vCPUs (AMD EPYC).", "Together these used 39 vCPU-minutes."]}}